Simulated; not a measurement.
{"formula": "CrFeIr2", "space_group": "Pmmm", "property": "Mössbauer parameters", "of": {"nucleus": "193Ir"}, "method": {"name": "r²SCAN", "program": "dft", "known_error": "These runs use the DFT code's usual PAW data, as the ground state did."}, "notes": ["The hyperfine field rests on the calculated magnetic order, leaves out its orbital and dipolar parts, which can be as large, and isn't given as a value. It has hardly been tested at this nucleus, and may be several times off.", "Spin–orbit coupling is left out, which can move the gradients at and beside Ir. In our tests it moved some heavy elements' by next to nothing, and Bi's in Bi₂Se₃ by over half.", "The gradients are those of the magnetic state, whose order, uneven filling of the orbitals or slight distortion can give a site a gradient or an asymmetry that the structure's symmetry forbids.", "The remaining notes are on the crystal's structure and ground state.", "r²SCAN can give a metal moments that are too large, or that the real one lacks, and can choose the wrong order."], "structure": {"cell": {"a": 2.724, "b": 3.603, "c": 5.445}, "sites": [["Cr", "1a", 0, 0, 0], ["Fe", "1c", 0, 0, 0.5], ["Ir", "2t", 0.5, 0.5, 0.2536]], "relaxed_in": "r²SCAN", "starting_structure": "a calculated one from the Alexandria database"}, "values": {"sites": {"Ir": {"isomer_shift_mm_per_s": 0.89, "quadrupole_splitting_mm_per_s": 1.98, "Vzz_1e21_V_per_m2": 12.8, "asymmetry": 0.06, "Vzz_axis": "along b", "contact_hyperfine_field_T": null}}}, "ground_state": {"method": "r²SCAN", "program": "dft", "energy_above_hull_meV_per_atom": 0, "magnetic_order": "antiferromagnetic"}, "notes_on_the_results": {"notes": ["The parameters are for atoms at rest. Velocities are for the γ ray of 73 keV. The splitting has the sign of eQVzz, for the ground level's tabulated quadrupole moment Q of +751 mb (Stone, IAEA, INDC(NDS)-0833, 2021).", "At Ir the calculation gives a contact hyperfine field of zero.", "By Löwdin's projections in the DFT code, Ir's d orbitals hold 8.00 electrons, and dxy + dx²−y² − (dxz + dyz)/2 − dz² is −0.09, with z along the axis of Vzz. These counts move charge from anions to cations, so they compare only between sites with like neighbours, and to about 0.03 electron. A positive imbalance makes Vzz more positive, but uneven p orbitals, which aren't counted, often outweigh it.", "The isomer shift is against Ir metal, from the density at the nucleus by a straight line that is fitted to the measured shifts of 7 sites. So few sites make the known error itself unsure, and five of them are complex ions, which we calculated in salts of our own choice."]}, "run_times": {"this_property": ["r²SCAN single point with electric field gradients (8 atoms, 3,630 k-points, spin-polarised): 2.3 min on 16 vCPUs (Intel Xeon).", "r²SCAN single point with electric field gradients on a coarser k-mesh as a check (8 atoms, 1,764 k-points, spin-polarised): 2.5 min on 16 vCPUs (Intel Xeon).", "r²SCAN single point (8 atoms, 840 k-points, spin-polarised): 17 s on 16 vCPUs (AMD EPYC).", "Together these used 81 vCPU-minutes."]}}